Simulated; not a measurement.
{"formula": "Ti5WRu6", "space_group": "Immm", "property": "plasma frequency and Fermi velocity", "method": {"name": "r²SCAN", "program": "The DFT code and BoltzTraP2 26.3.1", "known_error": "In our tests on 28 metals, its plasma frequencies missed the measured ones by 13% in the median and were mostly too high, most of all in the magnets Fe and FeSn, at 1.7 and 2.6 times the measured."}, "notes": ["BoltzTraP2 interpolated the bands from 1331 irreducible k-points. The sums over the Fermi surface are at 300 K, without spin–orbit coupling. The plasma frequency is Drude's, unscreened. All electrons are taken to have one mean free path λ, which isn't calculated. Correlations that make electrons heavier are left out."], "structure": {"cell": {"a": 4.34, "b": 6.144, "c": 13.021}, "sites": [["Ti", "2a", 0, 0, 0], ["Ti", "4i", 0, 0, 0.3355], ["Ti", "4j", 0.5, 0, 0.1683], ["W", "2d", 0.5, 0, 0.5], ["Ru", "4h", 0, 0.2527, 0.5], ["Ru", "8l", 0, 0.249, 0.1666]], "relaxed_in": "r²SCAN", "starting_structure": "a calculated one from the Alexandria database"}, "values": {"plasma_frequency_eV": 3.67, "rms_fermi_velocity_1e5_m_per_s": 4.27, "resistivity_times_mean_free_path_1e-16_ohm_m2": 16.8, "lowest_plasma_frequency_eV": 3.43, "highest_plasma_frequency_eV": 3.97, "resistivity_times_mean_free_path_along_best_axis_1e-16_ohm_m2": 13.7, "resistivity_times_mean_free_path_along_worst_axis_1e-16_ohm_m2": 19.2}, "ground_state": {"method": "r²SCAN", "program": "dft", "energy_above_hull_meV_per_atom": 53, "magnetic_order": "none"}, "notes_on_the_results": {"notes": ["The plasma frequency is 3.97 eV along b, 3.57 along a and 3.43 along c, with a root mean square of 3.67. On their own k-mesh, these sums have 0.41 states per eV and atom at the Fermi level.", "The resistivity times λ is 13.7 × 10⁻¹⁶ Ω m² along b, 18.7 along a and 19.2 along c, with a harmonic mean of 16.8."]}, "run_times": {"this_property": ["r²SCAN single point with band energies, 8 runs (12 atoms, 243 k-points): from 14 s (bands at 192 k-points) to 58 s (bands at 320 k-points) on 16 vCPUs, summing to 4.2 min.", "BoltzTraP2, band interpolation and Boltzmann transport, 4 runs (12 atoms, 9 bands): from 6 s (77 irreducible k-points) to 14 s (1,331 irreducible k-points) on 4 vCPUs (AMD EPYC), summing to 35 s.", "Together these used 69 vCPU-minutes."]}}